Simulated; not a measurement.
{"formula": "CoRh2Se4", "space_group": "C2/m", "property": "band gap", "method": {"name": "HSE06, without phonons or spin–orbit coupling", "program": "dft", "known_error": "In our tests on 44 magnetic insulators of 3d metals, HSE06 missed the measured gap, mostly an edge of absorption, by 0.7 eV on average, and was usually too wide."}, "notes": ["Whether the gap is direct is judged in the zone of the magnetic cell, which is twice as large as the crystal's primitive cell and folds its bands.", "HSE06 can open a false gap in a magnetic chalcogenide, pnictide or intermetallic compound of V, Cr, Fe, Co or Ni that is really a metal, or make a real gap far too wide: in one of our tests three times the measured one.", "The remaining notes are on the crystal's structure and ground state.", "A real form can lie above another if it is made at high pressure or temperature. DFT can also misrank two forms, as r²SCAN puts rutile above anatase, and hcp Co above bcc.", "A non-collinear magnetic order, of which none was calculated, may be lower.", "r²SCAN can give a metal moments that are too large, or that the real one lacks, and can choose the wrong order."], "caution": "The crystal's structure or ground state is in some doubt; see the notes after the results.", "structure": {"cell": {"a": 12.605, "b": 3.729, "c": 6.478, "beta": 121.22}, "sites": [["Co", "2a", 0, 0, 0], ["Rh", "4i", 0.2553, 0, 0.265], ["Se", "4i", 0.1293, 0, 0.4578], ["Se", "4i", 0.3688, 0, 0.0339]], "relaxed_in": "r²SCAN", "starting_structure": "a calculated one from the Materials Project"}, "values": {"band_gap_eV": 0.45, "gap_type": "indirect", "least_direct_gap_eV": 0.68}, "ground_state": {"method": "r²SCAN", "program": "dft", "energy_above_hull_meV_per_atom": 34, "band_gap_eV": 0.0, "magnetic_order": "antiferromagnetic"}, "notes_on_the_results": {"notes": ["The remaining notes are on the crystal's structure and ground state.", "The crystal lies 34 meV per atom above another structure of this formula, one from our own calculations in space group Fd-3m.", "The ground state's bands, in r²SCAN, touch or overlap only slightly, and that functional can close a real gap."]}, "run_times": {"this_property": ["HSE06 single point with band energies, 5 runs (14 atoms, 4×4×4 k-mesh, spin-polarised): from 9.4 min (bands at 6 k-points) to 29 min (bands at 17 k-points) on 16 vCPUs, summing to 91 min.", "PBEsol+U single point, 2 runs (14 atoms, 12 k-points, spin-polarised): 8 to 11 s each on 4 vCPUs (AMD EPYC).", "PBEsol+U search for the lowest filling of the orbitals (14 atoms, 12 k-points, spin-polarised, light settings): 22 s on 4 vCPUs (AMD EPYC).", "Together these used 24 vCPU-hours."]}}